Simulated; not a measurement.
{"formula": "GdTl3", "space_group": "Pm-3m", "property": "surface energy and work function", "of": {"face": "(1 1 0)", "termination": "half a plane of Tl, with GdTl at 1.68 Å beneath it as cut"}, "method": {"name": "r²SCAN on a slab", "program": "dft", "known_error": "In our r²SCAN tests on four faces of Fe and Ni, work functions were 0.25 to 1.0 eV too low, and Fe's mean surface energy matched measurement; other magnets' are untested."}, "notes": ["The slab was started in the crystal's magnetic order, and no other was tried at the face.", "The surface stress is rough: in our test on one face of a metal, it went from 0.8 to 1.9 N/m with the mesh and the thickness.", "The moments are sizes, for each element's outermost atoms, however deep those lie. Each is within a sphere whose radius is about 0.4 of its atom's shortest bond, so a change in that bond at the face changes the value by that alone.", "The cut leaves half of one plane on each side, and a face that ends in a whole plane can have very different values.", "The cut breaks 18.8 Gd–Tl (3.36 Å) and 18.8 Tl–Tl (3.36 Å) bonds per nm², for the two new faces together.", "The slab is bare and stoichiometric. A learned potential (PET-OMat, with Tb for Gd) chose its cut and starting positions, from which r²SCAN relaxed it. A reconstruction may have been missed, and no other thickness was tried.", "The values leave out spin–orbit coupling.", "The remaining notes are on the crystal's structure and ground state.", "r²SCAN can choose the wrong magnetic order in a metal."], "structure": {"cell": {"a": 4.749}, "sites": [["Gd", "1a", 0, 0, 0], ["Tl", "3c", 0, 0.5, 0.5]], "relaxed_in": "r²SCAN", "starting_structure": "a measured one from the Crystallography Open Database", "slab": {"atoms": 32, "thickness_A": 13.4, "surface_cell": {"a": 6.72, "b": 9.5, "gamma": 90.0}}}, "values": {"surface_energy_J_per_m2": 0.71, "work_function_eV": 3.78, "tensile_surface_stress_averaged_over_directions_N_per_m": 1.0, "outer_atoms_move_out_from_slab_middle_A": {"Tl": -0.04}, "moment_within_spheres_of_topmost_atoms_μB": {"Gd": 7.24}, "their_moment_within_spheres_in_the_crystal_μB": {"Gd": 7.23}}, "ground_state": {"method": "r²SCAN", "program": "dft", "energy_above_hull_meV_per_atom": 0, "magnetic_order": "antiferromagnetic"}, "notes_on_the_results": {"notes": ["Another cut of this face gives 0.72 J/m², as the mean of its two sides."]}, "run_times": {"this_property": ["The learned potential PET-OMat, first guess at the structure, which DFT may not use (8 atoms): 6 s on 4 vCPUs (Intel Xeon).", "The learned potential PET-OMat, screening and relaxations of candidate slabs, 3 runs (at most 96 atoms): from 29 s (1 face) to 73 s (9 faces) on 16 vCPUs, summing to 2.3 min.", "r²SCAN relaxation in a fixed cell, 4 runs (spin-polarised, cell with vacuum): from 59 s (16 atoms, 48 k-points, 5 steps) to 4.0 min (32 atoms, 24 k-points, 5 steps) on 16 vCPUs (Intel Xeon), summing to 7.5 min.", "r²SCAN single point, 8 runs (spin-polarised): from 18 s (8 atoms, 1,134 k-points) to 2.8 min (32 atoms, 54 k-points, cell with vacuum) on 16 vCPUs (Intel Xeon), summing to 9.0 min.", "Together these used 5.0 vCPU-hours.", "These runs were for 4 cuts of its faces together."]}}